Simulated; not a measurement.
{"formula": "HfRhPtIn", "space_group": "F-43m", "property": "optical response and colour of a metal", "method": {"name": "r²SCAN", "program": "dft", "known_error": "In our tests on 21 metals, its reflectance near 633 nm missed the measured one by 4 percentage points in the median, but by 19 to 28 in copper, TiN and AuAl₂, and in an earlier test by 38 in VN."}, "notes": ["The spectrum is that of independent particles, without local fields or spin–orbit coupling. The free electrons' damping isn't calculated, but taken as 0.1 eV. The transitions between bands are smeared by 0.1 eV, and their lifetimes, which would smooth peaks and dips, are left out.", "A reflectance is a flat surface's at normal incidence, and the colour is that of its mirror reflection in daylight. They and ε are means over polarisations. The film is free-standing and has that mean ε, and the sunlight is AM1.5G. The sphere is far smaller than the wavelength, and a value for a range is a mean over photon energy. The dip is the lowest clear local minimum from 390 to 750 nm, and its place is only rough.", "The lowest plasmon is taken as the first energy at which ε₁ rises through zero with an ε₂ under 2, or under 5 if that zero is sharp. The strongest peak of energy loss can lie far higher. Over 8 eV ε₁ often grazes zero, so the plasmon can be many eV wide, and another zero could have counted. Its energy hasn't been tested against measurement."], "values": {"unscreened_plasma_energy_of_free_electrons_eV": 5.18, "lowest_plasmon_eV": 13.96, "interband_onset_eV": null, "reflectance_percent": {"450 nm": 42, "550 nm": 35, "633 nm": 31, "650 nm": 34}, "permittivity_at_633_nm": {"ε1": 1.8, "ε2": 6.8}, "dip_in_reflectance": {"wavelength_nm": 600, "reflectance_percent": 29}, "interband_ε2": {"0.5 eV": 32, "0.75 eV": 32, "1 eV": 40, "1.25 eV": 20, "1.5 eV": 11, "2 eV": 6.3, "3 eV": 15, "5 eV": 13}, "colour_CIELAB": {"L*": 66, "a*": -4, "b*": -9, "C*": 10}, "sunlight_absorbed_by_an_opaque_piece_percent": 45, "daylight_through_a_10_nm_film_percent": 42, "absorption_of_a_small_sphere_in_water_um2_per_um3": {"400 to 700 nm": 15, "700 to 1350 nm": 8.4}, "mean_interband_ε2_from_800_to_2500_nm": 27}, "structure": {"cell": {"a": 6.511}, "sites": [["Hf", "4a", 0, 0, 0], ["Rh", "4c", 0.25, 0.25, 0.25], ["Pt", "4d", 0.75, 0.75, 0.75], ["In", "4b", 0.5, 0.5, 0.5]], "relaxed_in": "r²SCAN", "starting_structure": "a calculated one from the Alexandria database"}, "ground_state": {"method": "r²SCAN", "program": "dft", "energy_above_hull_meV_per_atom": 72, "magnetic_order": "none"}, "notes_on_the_results": {"notes": ["The mean ε₁ first rises through zero at 1.88 eV, but with an ε₂ of 7.0 that is too damped to count as a plasmon. The lowest zero that is sharp, or has little loss, is the plasmon at 13.96 eV.", "Up to 8 eV, the mean ε₂ of the transitions between bands has local peaks of 41 at 1.0 eV, 15 at 3.1 eV and 15 at 4.8 eV. It is already over 1 at 0.3 eV, the lowest energy that is looked at, so no onset is given. A clear window, in which it stays under 1 just above the plasmon, is looked for only where the plasmon lies under 5 eV.", "Between 0.5 and 5 eV, a small sphere of it in water absorbs with its most prominent peak at 1.80 eV, where its cross-section for each volume is 25 μm² per μm³ and ε is −2.0 + 7.4i. By 5 eV that cross-section has risen further, to 41. The sphere's plasmon needs ε₁ near −3.5 and a small ε₂."]}, "run_times": {"this_property": ["r²SCAN single point with independent-particle optics (4 atoms, 1,024 k-points, 75 bands, k·p interpolation between the k-points): 47 s on 4 vCPUs (Intel Xeon)."]}}